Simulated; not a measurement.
{"formula": "Rb5OBr", "space_group": "C2/c", "property": "Bader charges", "method": {"name": "r²SCAN+rVV10, with Bader's analysis of the density", "program": "our DFT code", "known_error": "In our tests on over 100 crystals, our DFT code's and VASP's mean charges of an element differed by 0.01 e in the median, and by about 0.3 e at most, in perchlorates, where our DFT code's match a calculation with all the electrons."}, "notes": ["Sites are numbered by element in the order of the structure's list, and are given only where an element's atoms differ by 0.05 e or more.", "A Bader charge is not an oxidation state: in a salt it's usually smaller, and in an alloy it also counts how the atoms share the space.", "Our own script averages the atoms' charges, and gives any maximum of the density on a bond between two like atoms of a non-metal or metalloid to those atoms.", "Electrons between the atoms, as in an electride, count as an atom's unless the density has a maximum there."], "structure": {"cell": {"a": 11.553, "b": 13.053, "c": 10.564, "beta": 116.12}, "sites": [["Rb", "4e", 0, 0.7293, 0.25], ["Rb", "8f", 0.128, 0.2598, 0.1644], ["Rb", "8f", 0.2227, 0.0406, 0.9794], ["O", "4c", 0.25, 0.25, 0], ["Br", "4e", 0, 0.4699, 0.25]], "relaxed_in": "r²SCAN+rVV10", "starting_structure": "a calculated one from the Alexandria database"}, "values": {"mean_charges_e": {"Rb": 0.54, "O": -1.52, "Br": -0.93}, "charges_of_unlike_sites_e": {"Rb1": 0.69, "Rb2": 0.48, "Rb3": 0.53}, "mean_basin_volumes_Å3": {"Rb": 50.4, "O": 23.2, "Br": 56.6}, "electrons_outside_the_atoms_per_formula_unit": 0.27}, "ground_state": {"method": "r²SCAN+rVV10", "program": "our DFT code", "energy_above_hull_meV_per_atom": 78, "magnetic_order": "none"}, "notes_on_the_results": {"notes": ["The density has maxima away from the nuclei, whose 0.27 electrons per formula unit belong to no atom.", "The basins leave out 7% of the cell, where the density is under 0.001 electrons per bohr³ or belongs to no atom."]}, "run_times": {"this_property": ["Our DFT code, r²SCAN+rVV10 single point with Bader charges (14 atoms, 128 k-points): 33 s on 16 vCPUs (Intel Xeon)."]}}